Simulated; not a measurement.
{"formula": "NbVCo", "space_group": "Imma", "property": "magnetic ground state among collinear orders", "method": {"name": "r²SCAN", "program": "dft", "known_error": "On metals of V to Ni other than oxides and halides in our tests, it told rightly whether a magnet has a net moment or is an antiferromagnet in 82 of 96, made strong magnets' net moments 14% too large on average, and gave moments to 13 of 22 that have no magnetic order. Its competing phases and elements may have used any of our builds. Put on one zero, their energies agreed within 0.13 meV per atom in nine of ten, but about one magnetic run in fifty ended in another state."}, "notes": ["The moments are spins alone, and a site's is that within a sphere whose radius is about 0.4 of its atom's shortest bond.", "r²SCAN puts the magnetic metals Cr, Fe and Co too low in energy beside many of their compounds, so one that has been made can seem unstable, most of all where that element is among its competing phases.", "Plain r²SCAN's moments in the antiferromagnetic metals that we tested were about right where the measured ones are large, but 1 to 2 μB too high where those are about 2 μB or less. Plain r²SCAN also gives moments, small or large, to many metals that have no magnetic order."], "caution": "Some of these results are doubtful; see the notes after them.", "structure": {"cell": {"a": 4.818, "b": 5.018, "c": 6.834}, "sites": [["Nb", "4e", 0, 0.25, 0.6229], ["V", "4c", 0.25, 0.25, 0.25], ["Co", "4a", 0, 0, 0]], "relaxed_in": "r²SCAN", "starting_structure": "a calculated one from the Alexandria database"}, "values": {"magnetic_order": "antiferromagnetic", "kind_of_order_is_decided_in_this_method": true, "net_moment_μB_per_formula_unit": 0.0, "site_moments_μB": {"Co": [0.79, -0.79]}, "list_of_orders": [{"order": "spins opposed in half of the Co–Co pairs at 2.50 Å, none at 4.18 Å and none at 4.83 Å", "energy_meV_per_magnetic_atom": -3.6}, {"order": "spins opposed in all of the Co–Co pairs at 2.50 Å, half at 4.18 Å and none at 4.83 Å", "energy_meV_per_magnetic_atom": -3.6}, {"order": "the ground state's order (spins opposed in all of the Co–Co pairs at 2.50 Å, all at 4.18 Å and none at 4.83 Å)", "energy_meV_per_magnetic_atom": -3.6}, {"order": "spins opposed in half of the Co–Co pairs at 2.50 Å, half at 4.18 Å and none at 4.83 Å", "energy_meV_per_magnetic_atom": -1.6}, {"order": "parallel spins", "energy_meV_per_magnetic_atom": 0}]}, "ground_state": {"method": "r²SCAN", "program": "dft", "energy_above_hull_meV_per_atom": 20}, "notes_on_the_results": {"notes": ["By their coarse meshes of k-points, the list's energies can be several meV off.", "Spins are opposed in all of the Co–Co pairs at 2.51 Å. The spins form alternating (011) layers, 2.0 Å apart.", "This is the lowest state found from 13 collinear starts. The list's distances and energies, per Co, are from rougher runs with fewer k-points, on the structure relaxed from parallel spins. With the two compared states relaxed and with the full k-points, this state lies 5.9 meV per Co below parallel spins. The list leaves out further states, from 0.0 up."]}}